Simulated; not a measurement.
{"formula": "NiPt8Cu2", "space_group": "C2/m", "property": "magnetocrystalline anisotropy and orbital moments", "method": {"name": "r²SCAN with spin–orbit coupling, in the projected form, by second variation, summed by tetrahedra", "program": "dft", "known_error": "On 20 ferromagnetic metals in our tests, given their measured structures and orders, it had the measured easy direction for 16 and the anisotropy constant within a factor of two for 10, but another order can reverse its sign. r²SCAN has no unique form for spins that can tilt. On 60 random magnets with small cells, in the DFT code but with smearing, older PAW data and coarser k-meshes, the spin–orbit part in its multicollinear form, which we trust less, differed from the projected form's by a median of 21%, and had the other sign for 6. In the projected form, second variation came within 10% of self-consistent runs for 56 of the 58 of those that had both."}, "notes": ["With so heavy an element, second variation can be a third off a self-consistent result.", "The anisotropy is for 0 K, and includes the dipolar energy. We haven't tested the orbital moments against measurements.", "An element's sites are numbered as they come in the structure.", "The remaining notes are on the crystal's structure and ground state.", "r²SCAN can give a metal moments that are too large, or that the real one lacks, and can choose the wrong order."], "caution": "Some of these results are doubtful; see the notes after them.", "values": {"anisotropy_constant_MJ_per_m3": 0.12, "anisotropy_energy_meV_per_magnetic_atom": 0.12, "easy_axis": "[0.01 0 1]", "hard_axis": "[1 0 0.58]", "direction_is_clear_of_the_k_point_error": false, "spin_magnetisation_T": 0.13, "orbital_moments_μB": {"spins along [0.01 0 1]": {"Ni": 0.023, "Pt1": 0.017, "Pt2": 0.014, "Pt3": 0.034, "Pt4": 0.025, "Cu": -0.002}, "spins along b": {"Ni": 0.013, "Pt1": 0.029, "Pt2": 0.015, "Pt3": 0.032, "Pt4": 0.02, "Cu": -0.003}}}, "structure": {"cell": {"a": 13.882, "b": 3.872, "c": 6.099, "beta": 105.66}, "sites": [["Ni", "2a", 0, 0, 0], ["Pt", "4i", 0.0942, 0, 0.4451], ["Pt", "4i", 0.182, 0, 0.9122], ["Pt", "4i", 0.3638, 0, 0.8155], ["Pt", "4i", 0.4521, 0, 0.2736], ["Cu", "4i", 0.2728, 0, 0.3668]], "relaxed_in": "r²SCAN", "starting_structure": "a calculated one from the Alexandria database"}, "ground_state": {"method": "r²SCAN", "program": "dft", "energy_above_hull_meV_per_atom": 38, "magnetic_order": "ferromagnetic", "kind_of_order_is_decided_in_this_method": false}, "notes_on_the_results": {"notes": ["Spin–orbit coupling is added to the collinear state by second variation. In r²SCAN the spin moments within atomic spheres are Ni 1.15, Pt1 0.09, Pt2 0.07, Pt3 0.10, Pt4 0.09 μB.", "The easiest direction comes out as [0.01 0 1]. Spins along b cost 0.120 meV per magnetic atom more, and along [1 0 0.58], the hardest, 1.884. The barrier between the first two is K = 0.122 MJ/m³, to within about 0.162 from the k-points and how they are summed. K is too near its error, so which direction is easier isn't settled.", "In meV per magnetic atom, the energy along b less that along [0.01 0 1] is made of +0.44 from spin–orbit coupling in second variation with smearing, −0.32 from removing the smearing and +0.00 from the dipolar fields between the atoms (without a sample's shape). Half the change in each element's spin–orbit energy is Ni +0.04, Pt −0.01, Cu +0.01. That splits what two elements cause together equally between them, and would add up to the first part if second order were exact. Here the shares add up to +0.04, which is far from it, so they are at best a rough guide to which element causes the anisotropy.", "Orbital moments are means over a site's atoms, projected on orthogonalised (Löwdin) atomic orbitals, in second variation, and positive where parallel to the atom's spin.", "The anisotropy field 2|K|/M would be 2.31 T and the hardness 2.95, but no field, magnetic hardness or energy product is given as a value, since K's sign isn't settled.", "The dipolar part is summed over the spin density of the run without spin–orbit coupling. It leaves out each atom's field on itself, taking an atom to be all the points that lie nearest to it.", "In its projected form, r²SCAN sees the spin density only along the direction that is being tested, so a tilt of the spins away from that direction has no exchange field.", "The finest k-mesh has 7,290 points. The directions' energies are summed on it by tetrahedra, which have no smearing but converge more slowly with the k-mesh. The density, the spin and orbital moments and the elements' shares have a Gaussian smearing of 0.1 eV. The PAW data and the cutoff, of 627 eV, are the defaults of the DFT code.", "The remaining notes are on the crystal's structure and ground state.", "The magnetic order is undecided, since the lowest states are too close to rank with confidence."]}, "run_times": {"this_property": ["r²SCAN single point (11 atoms, 270 k-points, spin-polarised): 2.1 min on 8 vCPUs (Intel Xeon).", "NumPy and SciPy, dipolar sum over the spin density: 6 s on 8 vCPUs (Intel Xeon).", "r²SCAN single point with force-theorem magnetic anisotropy, continued from the converged state, 2 runs (11 atoms, 270 k-points, spin-polarised): 18 min (2,160-point k-mesh for the non-self-consistent bands) and 19 min (7,290-point k-mesh for the non-self-consistent bands) on 8 vCPUs (Intel Xeon).", "Together these used 5.3 vCPU-hours."]}}